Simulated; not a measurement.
{"formula": "BaTiTe3", "space_group": "C222_1", "property": "optical response and colour of a metal", "method": {"name": "r²SCAN+rVV10", "program": "dft", "known_error": "In our tests on 21 metals, its reflectance near 633 nm missed the measured one by 4 percentage points in the median, but by 19 to 28 in copper, TiN and AuAl₂, and in an earlier test by 38 in VN."}, "notes": ["The spectrum is that of independent particles, without local fields or spin–orbit coupling. The free electrons' damping isn't calculated, but taken as 0.1 eV. The transitions between bands are smeared by 0.1 eV, and their lifetimes, which would smooth peaks and dips, are left out.", "A reflectance is a flat surface's at normal incidence, and the colour is that of its mirror reflection in daylight. They and ε are means over polarisations. The film is free-standing and has that mean ε, and the sunlight is AM1.5G. The sphere is far smaller than the wavelength, and a value for a range is a mean over photon energy.", "The lowest plasmon is taken as the first energy at which ε₁ rises through zero with an ε₂ under 2, or under 5 if that zero is sharp. The strongest peak of energy loss can lie far higher."], "values": {"unscreened_plasma_energy_of_free_electrons_eV": 1.53, "least_unscreened_plasma_energy_over_polarisations_eV": 1.04, "polarisation_of_plasmon_and_onset": "along c", "lowest_plasmon_eV": 0.72, "interband_onset_eV": null, "width_of_clear_window_above_plasmon_eV": 0.0, "reflectance_percent": {"450 nm": 33, "550 nm": 34, "633 nm": 35, "650 nm": 35}, "permittivity_at_633_nm": {"ε1": 7.3, "ε2": 9.0}, "interband_ε2": {"0.5 eV": 4.6, "0.75 eV": 4.7, "1 eV": 8.1, "1.25 eV": 12, "1.5 eV": 13, "2 eV": 9.0, "3 eV": 9.3, "5 eV": 7.8}, "colour_CIELAB": {"L*": 65, "a*": -1, "b*": 0, "C*": 1}, "sunlight_absorbed_by_an_opaque_piece_percent": 63, "daylight_through_a_10_nm_film_percent": 42, "width_of_hyperbolic_range_eV": 0.33, "absorption_of_a_small_sphere_in_water_um2_per_um3": {"400 to 700 nm": 14, "700 to 1350 nm": 5.0}, "mean_interband_ε2_from_800_to_2500_nm": 8.4}, "structure": {"cell": {"a": 7.587, "b": 13.183, "c": 6.357}, "sites": [["Ba", "4b", 0, 0.1727, 0.25], ["Ti", "4a", 0.5424, 0, 0], ["Te", "4b", 0, 0.6704, 0.25], ["Te", "8c", 0.2402, 0.0837, 0.7745]], "relaxed_in": "r²SCAN+rVV10", "starting_structure": "a calculated one from the Alexandria database"}, "ground_state": {"method": "r²SCAN+rVV10", "program": "dft", "energy_above_hull_meV_per_atom": 57, "magnetic_order": "none"}, "notes_on_the_results": {"notes": ["The free electrons' plasma energy is 1.53 eV (1.0 along a, 1.1 along b and 2.2 along c). The plasmon is given for light polarised along c, where the crystal conducts best. With the transitions between bands, the lowest plasmon lies at 0.72 eV, where that polarisation's ε₁ rises through zero and ε₂, with the free electrons' part, is 3.2. With such a loss a zero counts only if its width is under a fifth of its energy, and this one's width is 0.10 eV, which depends on the assumed damping. By axis, the lowest plasmons are: none under 8 eV (a zero at 0.29 eV is too damped) along a, none under 8 eV (a zero at 0.26 eV is too damped) along b and 0.72 eV along c.", "Up to 8 eV, the mean ε₂ of the transitions between bands has local peaks of 13 at 1.4 eV and 6.5 at 6.8 eV. For light polarised along c, the ε₂ of the transitions between bands is already over 1 at 0.3 eV, the lowest energy that is looked at, so no onset is given. It is over 1 at the plasmon, so no clear window, in which it would stay under 1, opens there.", "At 633 nm, depending on the polarisation, it reflects 37% along a, 34% along b and 32% along c, a contrast of 5 points.", "Between 0.5 and 5 eV, a small sphere of it in water absorbs with its most prominent peak at 0.67 eV, where its cross-section for each volume is 7.1 μm² per μm³ and ε is −3.1 + 3.7i for the polarisation that absorbs most. By 5 eV that cross-section has risen further, to 51. The sphere's plasmon needs ε₁ near −3.5 and a small ε₂.", "From 0.32 eV to 0.65 eV the crystal is hyperbolic: ε₁ is negative for one polarisation and positive for another, and in both larger in size than ε₂. The loss matters least at 0.48 eV, where ε is 11 + 3.9i along a, 14 + 6.0i along b and −25 + 11i along c. Its lower end is set by the positive ε₁, and just beyond it ε is 6.2 + 7.0i along b. Its upper end is set by the negative ε₁, and just beyond it ε is −3.8 + 3.8i along c."]}, "run_times": {"this_property": ["r²SCAN+rVV10 single point with independent-particle optics (10 atoms, 192 k-points, 48-point k-mesh for the optics, 177 bands, k·p interpolation between the k-points): 3.9 min on 4 vCPUs (Intel Xeon)."]}}